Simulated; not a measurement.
{"formula": "Ta2FePdSn2", "space_group": "I-42d", "property": "electronic permittivity and Born charges", "method": {"name": "HSE06 perturbation theory, with the ions held, on the structure from r²SCAN", "program": "dft", "known_error": "In our tests of HSE06 on 19 crystals without moments, the electronic permittivity was typically 2% from the measured one, and at worst 35% too low."}, "notes": ["The structure's stability wasn't tested in HSE06.", "The values leave out spin–orbit coupling.", "The remaining notes are on the crystal's structure and ground state.", "r²SCAN puts the magnetic metals Cr, Fe and Co too low in energy beside many of their compounds, so one that has been made can seem unstable, most of all where that element is among its competing phases.", "In an intermetallic compound, boride, carbide or silicide of a transition metal, the gap in r²SCAN can be too wide as well as too narrow."], "caution": "Some of these results are doubtful; see the notes after them.", "structure": {"cell": {"a": 6.09, "c": 12.065}, "sites": [["Ta", "8d", 0.2307, 0.25, 0.125], ["Fe", "4a", 0, 0, 0], ["Pd", "4b", 0, 0, 0.5], ["Sn", "8d", 0.7572, 0.25, 0.125]], "relaxed_in": "r²SCAN", "starting_structure": "a calculated one from the Open Quantum Materials Database"}, "values": {"electronic_permittivity": null, "refractive_index": null, "principal_refractive_indices": null, "birefringence": null, "reflectance_below_the_gap": null, "electronic_polarisability_Å3_per_formula_unit": null, "electronic_permittivity_tensor": null, "born_charges_e": null}, "ground_state": {"method": "r²SCAN", "program": "dft", "energy_above_hull_meV_per_atom": 71, "magnetic_order": "none"}, "notes_on_the_results": {"notes": ["Those differ slightly, which adds to the error of any difference between the runs, and can by itself fail a check.", "The numbers that follow are only as calculated, and are too unsure to count as results. The response to a field didn't converge with the k-points of our usual mesh, and no finer one was run.", "Electronic permittivity ε∞, with the ions held: 18.88 in the plane of a and b and 18.90 along c, with a mean of 18.89. Well below the gap and above the vibrations, the mean gives a refractive index of 4.346, and the birefringence is 0.002, with the higher index for a field along c.", "Born charges in e, as means over directions: Ta +4.26 (principal values +3.28, +4.06 and +5.44), Fe −7.38, Pd −4.38, Sn +1.62.", "Where the gap without exact exchange is narrow or closed, as it is here, HSE06's electronic permittivity can be far off."]}, "run_times": {"this_property": ["HSE06 single point (12 atoms, 32 k-points): 45 s on 16 vCPUs (Intel Xeon).", "HSE06 DFPT permittivity and Born charges with their ground state (12 atoms, 32 k-points): 23 min on 16 vCPUs (Intel Xeon).", "r²SCAN DFPT permittivity and Born charges with their ground state (12 atoms, 32 k-points): 11 min on 4 vCPUs (Intel Xeon).", "r²SCAN DFPT permittivity and Born charges with their ground state (12 atoms, 5×5×5 k-mesh, further k-points of its own for the field's response): 65 s on 16 vCPUs (Intel Xeon).", "Together these used 7.5 vCPU-hours."]}}